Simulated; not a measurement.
{"formula": "CaMg7Cu5", "space_group": "Imm2", "property": "Bader charges", "method": {"name": "r²SCAN, with Bader's analysis of the density", "program": "our DFT code", "known_error": "In our tests on over 100 crystals, our DFT code's and VASP's mean charges of an element differed by 0.01 e in the median, and by about 0.3 e at most, in perchlorates, where our DFT code's match a calculation with all the electrons."}, "notes": ["Sites are numbered by element in the order of the structure's list, and are given only where an element's atoms differ by 0.05 e or more.", "A Bader charge is not an oxidation state: in a salt it's usually smaller, and in an alloy it also counts how the atoms share the space.", "Our own script averages the atoms' charges, and gives any maximum of the density on a bond between two like atoms of a non-metal or metalloid to those atoms.", "Electrons between the atoms, as in an electride, count as an atom's unless the density has a maximum there."], "values": {"mean_charges_e": {"Ca": 1.3, "Mg": 1.27, "Cu": -2.04}, "charges_of_unlike_sites_e": {"Mg1": 1.38, "Mg2": 1.07, "Mg3": 1.21, "Mg4": 1.32, "Mg5": 1.3, "Cu1": -1.48, "Cu2": -2.18}, "mean_basin_volumes_Å3": {"Ca": 15.0, "Mg": 8.9, "Cu": 30.7}}, "structure": {"cell": {"a": 5.286, "b": 9.313, "c": 9.364}, "sites": [["Ca", "2a", 0, 0, 0], ["Mg", "2a", 0, 0, 0.3271], ["Mg", "2a", 0, 0, 0.6455], ["Mg", "2b", 0, 0.5, 0.2569], ["Mg", "4d", 0, 0.2951, 0.491], ["Mg", "4d", 0, 0.3449, 0.9701], ["Cu", "2b", 0, 0.5, 0.7093], ["Cu", "8e", 0.2478, 0.2441, 0.2322]], "relaxed_in": "r²SCAN", "starting_structure": "a calculated one from the Alexandria database"}, "ground_state": {"method": "r²SCAN", "program": "our DFT code", "energy_above_hull_meV_per_atom": 50, "magnetic_order": "none"}, "run_times": {"this_property": ["Our DFT code, r²SCAN single point with Bader charges (13 atoms, 384 k-points): 33 s on 16 vCPUs (AMD EPYC)."]}}